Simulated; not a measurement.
{"series": "MoH2Cp2* + O* → MoH2(cyclo[CCHCHCHCH])(Cp)* + OH* (Cp is cyclopentadienyl, C5H5) on Mo(321)", "what_changes": "the layer that covers the face", "about": "These values are gathered from the members' own records, and the series may have further members that aren't given here. A pair of members is compared in the methods that have both. The methods disagree on it if two put it in opposite orders, each by more than any stated margin, and it's otherwise too close to tell if one is within that margin. Signs are counted likewise. A percentage is null where the mean size is within the margin. Agreement between methods doesn't show that they're right.", "quantities": [{"quantity": "the top above the reactants, in eV", "methods_and_checks": ["Plane-wave PAW DFT. rev-vdW-DF2 made the structures and vibrations, from starts that learned potentials proposed, and r²SCAN+rVV10, optB88-vdW and RPBE are single points on those structures. optB88-vdW is close kin to rev-vdW-DF2, so their agreement shows little. RPBE has no dispersion, so it binds large fragments too weakly, to the slab and to each other. A star marks what is adsorbed. Energies are electronic, with no zero-point energy unless they say so. PET-MAD ran with D3 dispersion. A covered cell keeps its whole layer, and no barrier to getting through that is counted. Against 15 barriers of small molecules on Ru, Rh, Ir and NiAl, derived from measurements (three are those of functionals that match molecular beams, one of them RPBE), the mean absolute error was 0.41 eV (46% of the mean size) in rev-vdW-DF2, 0.50 (55%) in r²SCAN+rVV10, 0.35 (39%) in optB88-vdW and 0.16 (18%) in RPBE. On average rev-vdW-DF2 put the 7 from the gas 0.56 eV (77%) too low, the 5 splittings on the surface 0.29 eV (31%) too low and the 3 recombinations 0.28 eV (22%) too high. In rev-vdW-DF2, 29 differences between them of over 0.2 eV (0.87 on average) were 58% off, and 86% had the right sign. So rev-vdW-DF2 missed our pass mark (0.2 eV and 25%, with differences under 50% off and 85% right in sign). RPBE met it. Trends between faces are barely tested. No measured case had a halogen, a precursor or a large ligand, or was on Mo or a silicide. That check is of clean faces. Among spectators only two values were checked, water's binding among O on Ru and CO's barrier to burning among O on Rh (with 0.44 of a layer, against the measured 0.5), and the mean absolute error was 0.18 eV (20% of the mean size) in rev-vdW-DF2, 0.33 (37%) in r²SCAN+rVV10, 0.18 (21%) in optB88-vdW and 0.27 (30%) in RPBE. These are too few for a pass."], "members": [{"member": "none", "rev-vdW-DF2": 2.18, "r²SCAN+rVV10": 2.38, "optB88-vdW": 2.06, "RPBE": 1.73}, {"member": "O*, 18 in the cell, or 10.8 a nm²", "note": "Its own record lists doubts.", "rev-vdW-DF2": 2.05, "r²SCAN+rVV10": 2.26, "optB88-vdW": 2.0, "RPBE": 1.8}], "agreement": {"margin": 0.05, "all methods but RPBE": {"on_each_member's_sign": {"agree": 2, "disagree": 0}, "on_each_pair's_order": {"agree": 1, "disagree": 0}}, "all methods": {"on_each_member's_sign": {"agree": 2, "disagree": 0}, "on_each_pair's_order": {"agree": 0, "disagree": 1}}, "r²SCAN+rVV10 against rev-vdW-DF2": {"on_each_member's_sign": {"agree": 2, "disagree": 0}, "on_each_pair's_order": {"agree": 1, "disagree": 0}, "mean_difference": 0.205, "mean_absolute_difference_as_percent_of_the_mean_size": 9.7, "mean_absolute_difference_in_changes_between_members_as_percent_of_their_mean_size": 7.7}, "optB88-vdW against rev-vdW-DF2": {"on_each_member's_sign": {"agree": 2, "disagree": 0}, "on_each_pair's_order": {"agree": 1, "disagree": 0}, "mean_difference": -0.085, "mean_absolute_difference_as_percent_of_the_mean_size": 4.0, "mean_absolute_difference_in_changes_between_members_as_percent_of_their_mean_size": 53.8}, "RPBE against rev-vdW-DF2": {"on_each_member's_sign": {"agree": 2, "disagree": 0}, "on_each_pair's_order": {"agree": 0, "disagree": 1}, "mean_difference": -0.35, "mean_absolute_difference_as_percent_of_the_mean_size": 16.5, "mean_absolute_difference_in_changes_between_members_as_percent_of_their_mean_size": 153.8}}}]}